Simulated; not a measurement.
{"formula": "CdO", "space_group": "Fm-3m", "property": "Seebeck coefficient against doping and temperature", "of": {"carriers": "electrons"}, "method": {"name": "Boltzmann equation at a constant relaxation time, on r²SCAN's bands with spin–orbit coupling", "program": "The DFT code and BoltzTraP2 26.3.1", "known_error": "In our tests on six undoped semimetals at 300 K, it had the wrong sign in four, and missed the measured coefficients by 9 to 177 μV/K. In our tests on 18 doped crystals with gaps under 1 eV in r²SCAN, it missed 76 measured coefficients by 24 μV/K in the median, and nine in ten by under 100."}, "notes": ["BoltzTraP2 interpolated the bands from 295 k-points that symmetry leaves distinct, and misses further points near the edges by about 1 meV.", "The undoped values hang on the gap, and the coefficient above all on the assumption that electrons and holes have the same relaxation time.", "Each mass is that of one parabolic band with as many electrons and the same conductivity or Seebeck coefficient. Those are of the electrons alone, and count the undoped crystal's own among them.", "While one sign of carrier conducts, the coefficient depends on how the relaxation time changes with energy, and not on its length. The second set of values has scattering in proportion to the density of states, which in doped crystals missed measurements by more, nearly always falling short, and sometimes had the wrong sign.", "Doping only moves the Fermi level in the static crystal's bands, which is crude at 10²¹ per cm³. Phonon drag and polarons are left out, and whether the crystal can be so doped or so heated isn't calculated.", "The remaining notes are on the crystal's structure and ground state.", "The gap of an oxide of Zn, Cd, In or tetravalent Sn in r²SCAN is often half the real one."], "caution": "Some of these results are doubtful; see the notes after them.", "structure": {"cell": {"a": 4.706}, "sites": [["Cd", "4a", 0, 0, 0], ["O", "4b", 0.5, 0.5, 0.5]], "relaxed_in": "r²SCAN", "starting_structure": "a measured one from the Crystallography Open Database"}, "values": {"net_doping_per_cm3": [1e+18, 1e+19, 1e+20, 1e+21], "seebeck_coefficient_microvolt_per_K": {"300 K": [-66, -85, -24, null], "600 K": [-15, -45, -47, null], "900 K": [-2, -17, -64, null]}, "seebeck_coefficient_with_scattering_by_density_of_states_microvolt_per_K": {"300 K": [-110, -56, -9, null], "600 K": [-76, -67, -19, null], "900 K": [-64, -61, -30, null]}, "conductivity_over_relaxation_time_1e18_per_ohm_m_s": {"300 K": [0.73, 1.8, 13, null], "600 K": [3.4, 3.7, 13, null], "900 K": [7.1, 7.3, 13, null]}, "undoped_seebeck_coefficient_microvolt_per_K": {"300 K": -47, "600 K": -11, "900 K": -1}, "undoped_seebeck_coefficient_with_scattering_by_density_of_states_microvolt_per_K": {"300 K": -117, "600 K": -77, "900 K": -64}, "undoped_conductivity_over_relaxation_time_1e18_per_ohm_m_s": {"300 K": 0.67, "600 K": 3.3, "900 K": 7.1}, "undoped_carriers_of_each_sign_per_cm3": {"300 K": 3.1e+18, "600 K": 1.7e+19, "900 K": 4e+19}, "fermi_level_above_the_conduction_band_bottom_eV": {"300 K": [0.05, 0.11, 0.45, null], "600 K": [0.14, 0.16, 0.44, null], "900 K": [0.24, 0.25, 0.44, null]}, "conductivity_mass_in_electron_masses": {"300 K": [0.15, 0.16, 0.21, null], "600 K": [0.17, 0.17, 0.21, null], "900 K": [0.19, 0.19, 0.22, null]}, "seebeck_mass_in_electron_masses": {"300 K": [0.14, 0.15, 0.17, null], "600 K": [0.15, 0.15, 0.17, null], "900 K": [0.16, 0.16, 0.17, null]}, "highest_power_factor_over_relaxation_time_1e10_W_per_m_K2_s": {"300 K": 1.3, "600 K": 3.2, "900 K": 5.8}, "doping_at_that_power_factor_per_cm3": {"300 K": 1e+19, "600 K": 6e+19, "900 K": 1e+20}, "seebeck_coefficient_at_that_power_factor_microvolt_per_K": {"300 K": -82, "600 K": -63, "900 K": -60}, "gap_of_these_bands_eV": 0.08}, "ground_state": {"method": "r²SCAN", "program": "dft", "energy_above_hull_meV_per_atom": 0, "magnetic_order": "none"}, "notes_on_the_results": {"notes": ["The undoped crystal's own electrons and holes change the coefficient by 10 μV/K or more up to 10¹⁸ per cm³ at 300 K, up to 10¹⁹ at 600 K and up to 10¹⁹ at 900 K, and the second set's often at heavier doping and lower temperature too. Those values hang on the gap, and on giving electrons and holes the same relaxation time. r²SCAN usually makes a gap too narrow. HSE06 gives these bands a gap of 0.88 eV.", "The bands have a gap of 0.08 eV, against a gap of 0.10 eV without spin–orbit coupling. A narrow gap or an overlap can change much with the method, and these results with it.", "Within 0.3 eV of their bottom, the conduction bands have minima at Γ (one valley).", "A null Seebeck coefficient at one doping is where the Fermi level would lie over 0.5 eV beyond the gap, which wasn't calculated.", "The highest power factor is sought among the dopings of 10¹⁷ to 10²¹ per cm³ that give the coefficient the carriers' own sign, and leave the Fermi level within 0.5 eV of the gap. At 900 K it is still rising at one of those limits. At 300, 600 and 900 K its coefficient is under 100 μV/K in size, so the carriers' own conduction of heat would leave a poor thermoelectric.", "The remaining notes are on the crystal's structure and ground state.", "Learned potentials relaxed some other structures of this formula and put them higher, and DFT didn't calculate them, so one may still be lower."]}, "run_times": {"this_property": ["r²SCAN+SOC single point with band energies, 4 runs (2 atoms, 2,000 k-points): from 8 s (bands at 7 k-points) to 15 s (bands at 130 k-points) on 4 vCPUs (AMD EPYC), summing to 47 s.", "BoltzTraP2, band interpolation and Boltzmann transport (2 atoms, 3 bands, 295 irreducible k-points): 34 s on 4 vCPUs (Intel Xeon).", "BoltzTraP2, band interpolation and search for valleys (2 atoms, 3 bands, 295 irreducible k-points): 39 s on 4 vCPUs (Intel Xeon).", "Together these used 8.0 vCPU-minutes."]}}